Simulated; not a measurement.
{"formula": "HfCuGaAl", "space_group": "Pmmm", "property": "relaxed structure and formation energy", "method": {"name": "r²SCAN", "program": "dft", "known_error": "On alloys and other crystals with few anions or none in our tests, it missed measured formation enthalpies by 0.05 eV per atom and volumes by 1.5% on average. Its competing phases and elements may have used any of our builds. Put on one zero, their energies agreed within 0.13 meV per atom in nine of ten, but about one magnetic run in fifty ended in another state."}, "notes": ["A learned potential took the relaxation's first steps, and DFT finished it. No distortion of lower symmetry was looked for, except any that an order of spins or orbitals brings, so the crystal may be unstable against one.", "The values with spin–orbit coupling rest on a further run, with no atom moved. All the others leave it out.", "The hull is built from a list of measured and predicted phases of these elements, in the same method. Most of those were relaxed by a learned potential and then loosely by DFT, which in a few left the potential's cell as it was.", "In our tests the cohesive energies of 22 transition metals missed by 0.4 eV per atom on average, and a compound carries its elements' errors in proportion.", "The states at the Fermi level are averaged over about 0.1 eV.", "Our list of phases has no other structure of this formula, so none was compared."], "values": {"formation_energy_eV_per_atom": -0.399, "energy_above_hull_meV_per_atom": 53, "cohesive_energy_eV_per_atom": 4.57, "band_gap_eV": 0.0, "states_at_fermi_level_per_eV_per_atom": 0.3, "unenhanced_sommerfeld_coefficient_mJ_per_K2_per_mol_of_atoms": 0.7, "density_g_per_cm3": 8.96, "volume_Å3_per_atom": 15.69, "magnetic_order": "none", "formation_energy_with_spin_orbit_eV_per_atom": -0.398, "band_gap_with_spin_orbit_eV": 0.0, "states_at_fermi_level_with_spin_orbit_per_eV_per_atom": 0.3, "dimensions_of_bonding": 3, "is_polar": false, "nearest_neighbours_Å": {"Cu–Al": 2.78, "Hf–Ga": 2.78}, "neighbours": {"Hf": "4 Ga at 2.78 Å, 4 Cu at 2.82 Å and 4 Al at 2.83 Å [cuboctahedron]", "Cu": "4 Al at 2.78 Å, 4 Hf at 2.82 Å and 4 Ga at 2.83 Å [cuboctahedron]", "Ga": "4 Hf at 2.78 Å, 4 Al at 2.82 Å and 4 Cu at 2.83 Å [cuboctahedron]", "Al": "4 Cu at 2.78 Å, 4 Ga at 2.82 Å and 4 Hf at 2.83 Å [cuboctahedron]"}, "shortest_distances_of_other_pairs_Å": {"Hf–Hf": 3.92, "Cu–Cu": 3.92, "Ga–Ga": 3.92, "Al–Al": 3.92}, "lowest_mixture_of_other_formulas": [{"formula": "HfCu6Al6", "space_group": "Immm", "share_of_atoms": 0.433, "formation_energy_eV_per_atom": -0.34, "structure_is_from": "Alexandria"}, {"formula": "Hf2Ga2Al", "space_group": "Fdd2", "share_of_atoms": 0.25, "formation_energy_eV_per_atom": -0.566, "structure_is_from": "OQMD"}, {"formula": "Hf2Ga3", "space_group": "Fdd2", "share_of_atoms": 0.167, "formation_energy_eV_per_atom": -0.561, "structure_is_from": "the Materials Project"}, {"formula": "HfCuGa", "space_group": "P6_3mc", "share_of_atoms": 0.15, "formation_energy_eV_per_atom": -0.467, "structure_is_from": "Alexandria"}], "energy_above_that_mixture_meV_per_atom": 53}, "structure": {"cell": {"a": 3.921, "b": 3.95, "c": 4.053}, "sites": [["Hf", "1a", 0, 0, 0], ["Cu", "1d", 0.5, 0, 0.5], ["Ga", "1f", 0.5, 0.5, 0], ["Al", "1g", 0, 0.5, 0.5]], "relaxed_in": "r²SCAN", "before_relaxation": {"source": "a calculated one from the Alexandria database", "space_group": "Pmmm", "cell": {"a": 3.964, "b": 3.986, "c": 4.072}, "sites": [["Hf", "1a", 0, 0, 0], ["Cu", "1d", 0.5, 0, 0.5], ["Ga", "1f", 0.5, 0.5, 0], ["Al", "1g", 0, 0.5, 0.5]]}}, "notes_on_the_results": {"notes": ["The formation energy is relative to hcp Hf, fcc Cu, α-Ga and fcc Al.", "No lower state came from starting with parallel or opposed spins."]}, "run_times": {"relaxation_and_ground_state": ["The learned potential PET-MAD, first guess at the structure, which DFT may not use (4 atoms): 12 s on 4 vCPUs (AMD EPYC).", "r²SCAN single point, 11 runs: from 7 s (4 atoms, 560 k-points, light settings) to 16 s (8 atoms, 280 k-points, spin-polarised, light settings) on 4 vCPUs (AMD EPYC), summing to 2.0 min.", "r²SCAN relaxation (4 atoms, 588 k-points, 5 steps): 13 s on 4 vCPUs (AMD EPYC).", "r²SCAN relaxation (4 atoms, 3,168 k-points, 5 steps): 19 s on 16 vCPUs (AMD EPYC).", "r²SCAN single point with band energies (4 atoms, 686 k-points, bands at 530 k-points): 16 s on 4 vCPUs (AMD EPYC).", "r²SCAN single point with density of states (4 atoms, 2,304 k-points): 15 s on 4 vCPUs (AMD EPYC).", "r²SCAN+SOC single point with density of states (4 atoms, 2,304 k-points): 23 s on 16 vCPUs (AMD EPYC).", "Together these used 23 vCPU-minutes."]}}